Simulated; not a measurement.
{"formula": "FeAu5", "space_group": "C2/m", "property": "relaxed structure and formation energy", "method": {"name": "r²SCAN", "program": "dft", "known_error": "On magnetic metals in our tests, it missed measured formation enthalpies by 0.08 eV per atom and volumes by 2% on average. Its competing phases and elements may have used any of our builds. Put on one zero, their energies agreed within 0.13 meV per atom in nine of ten, but about one magnetic run in fifty ended in another state."}, "notes": ["A learned potential took the relaxation's first steps, and DFT finished it. No distortion of lower symmetry was looked for, except any that an order of spins or orbitals brings, so the crystal may be unstable against one.", "The values with spin–orbit coupling rest on a further run, with no atom moved and the spins started along c. All the others leave it out.", "The hull is built from a list of measured and predicted phases of these elements, in the same method. Most of those were relaxed by a learned potential and then loosely by DFT, which in a few left the potential's cell as it was.", "In our tests the cohesive energies of 22 transition metals missed by 0.4 eV per atom on average, and a compound carries its elements' errors in proportion.", "The states at the Fermi level are averaged over about 0.1 eV.", "A label such as Au1 counts that element's sites, in the structure's order.", "The formation energy is relative to ferromagnetic bcc Fe and fcc Au.", "Our list of phases has no other structure of this formula, so none was compared.", "r²SCAN puts the magnetic metals Cr, Fe and Co too low in energy beside many of their compounds, so one that has been made can seem unstable, most of all where that element is among its competing phases. In our tests, the formation energies of CoSb, Co₂P, Zr₂Co, HfCo₂, FeGe, FeSi and Cr₃Si lay about 0.1 to 0.2 eV per atom above measured ones, but those of Pt's alloys with Cr or Fe (CrPt₃, FePt, FePt₃ and Fe₃Pt) lay about as far below.", "A non-collinear magnetic order, of which none was calculated, may be lower.", "r²SCAN can give a metal moments that are too large, or that the real one lacks, and can choose the wrong order."], "caution": "Some of these results are doubtful; see the notes after them.", "values": {"formation_energy_eV_per_atom": 0.056, "energy_above_hull_meV_per_atom": 56, "cohesive_energy_eV_per_atom": 3.57, "band_gap_eV": 0.0, "states_at_fermi_level_per_eV_per_atom": 0.41, "unenhanced_sommerfeld_coefficient_mJ_per_K2_per_mol_of_atoms": 0.96, "density_g_per_cm3": 17.02, "volume_Å3_per_atom": 16.92, "magnetic_order": "antiferromagnetic", "kind_of_order_is_decided_in_this_method": true, "net_moment_μB_per_formula_unit": 0.0, "formation_energy_with_spin_orbit_eV_per_atom": 0.047, "band_gap_with_spin_orbit_eV": 0.0, "states_at_fermi_level_with_spin_orbit_per_eV_per_atom": 0.43, "dimensions_of_bonding": 3, "is_polar": false, "nearest_neighbours_Å": {"Au–Au": 2.81, "Fe–Au": 2.82}, "neighbours": {"Fe": "12 Au at 2.82 to 2.96 Å [cuboctahedron]", "Au1": "10 Au (4 at 2.86, 4 at 2.90 and 2 at 2.92 Å) and 2 Fe at 2.96 Å [cuboctahedron]", "Au2": "10 Au at 2.81 to 3.03 Å and 2 Fe at 2.82 Å [cuboctahedron]", "Au3": "9 Au at 2.81 to 3.03 Å and 3 Fe (1 at 2.83 and 2 at 2.87 Å) [cuboctahedron]"}, "lowest_mixture_of_other_formulas": [{"formula": "Au", "share_of_atoms": 0.833}, {"formula": "Fe", "share_of_atoms": 0.167}], "energy_above_that_mixture_meV_per_atom": 56}, "structure": {"cell": {"a": 9.047, "b": 4.004, "c": 5.927, "beta": 108.93}, "sites": [["Fe", "2a", 0, 0, 0], ["Au", "2c", 0, 0, 0.5], ["Au", "4i", 0.341, 0, 0.6779], ["Au", "4i", 0.3307, 0, 0.161]], "relaxed_in": "r²SCAN", "before_relaxation": {"source": "a calculated one from the Alexandria database", "space_group": "C2/m", "cell": {"a": 12.041, "b": 2.886, "c": 6.197, "beta": 104.67}, "sites": [["Fe", "2a", 0, 0, 0], ["Au", "2c", 0, 0, 0.5], ["Au", "4i", 0.3357, 0, 0.6801], ["Au", "4i", 0.3423, 0, 0.1559]]}}, "notes_on_the_results": {"notes": ["The crystal's relaxation moved far from the starting structure.", "In its magnetic order, a distortion strains the crystal by up to 1.0% and shifts atoms by up to 0.01 Å, which is averaged out in the structure that is given."]}, "run_times": {"relaxation_and_ground_state": ["The learned potential PET-OMat, first guess at the structure, which DFT may not use (6 atoms): 7 s on 4 vCPUs (AMD EPYC).", "r²SCAN single point, 9 runs: from 6 s (6 atoms, 288 k-points, light settings) to 16 s (12 atoms, 48 k-points, spin-polarised) on 4 vCPUs (AMD EPYC), summing to 1.7 min.", "r²SCAN single point, 21 runs (spin-polarised): from 8 s (12 atoms, 144 k-points, light settings) to 96 s (12 atoms, 480 k-points) on 16 vCPUs (AMD EPYC), summing to 8.9 min.", "r²SCAN relaxation, 11 runs (spin-polarised): from 23 s (6 atoms, 450 k-points, 7 steps) to 3.5 min (12 atoms, 210 k-points, 28 steps) on 16 vCPUs (AMD EPYC), summing to 15 min.", "r²SCAN single point, 3 runs (spin-polarised): from 59 s (24 atoms, 90 k-points, light settings) to 3.4 min (12 atoms, 540 k-points) on 16 vCPUs (AMD EPYC), summing to 7.5 min.", "r²SCAN relaxation (12 atoms, 225 k-points, spin-polarised, 5 steps): 4.2 min on 16 vCPUs (AMD EPYC).", "r²SCAN relaxation (12 atoms, 540 k-points, spin-polarised, 9 steps): 24 min on 32 vCPUs (AMD EPYC).", "r²SCAN single point with band energies (12 atoms, 480 k-points, bands at 564 k-points, spin-polarised): 1.9 min on 16 vCPUs (AMD EPYC).", "r²SCAN single point with density of states (12 atoms, 96 k-points, 768-point k-mesh for the density of states, spin-polarised): 36 s on 16 vCPUs (AMD EPYC).", "r²SCAN+SOC single point with density of states (12 atoms, 96 k-points, 768-point k-mesh for the density of states): 3.1 min on 16 vCPUs (AMD EPYC).", "Together these used 24 vCPU-hours."]}}